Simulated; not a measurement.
{"material": "amorphous SiO₂/largely crystalline HfO₂ with an oxide layer of 50% Li and 50% P", "family": "dipole layers between amorphous silica and largely crystalline hafnia", "design": {"dopant": "Li", "codopant": "P", "share": 50}, "added_cations_1e14_per_cm2": {"Li": 3.63, "P": 3.63}, "method": "Learned potentials made this structure. NEP89 quenched the two films, and PET-MAD relaxed them, and then, with every mass set to 25 u, melted the middle of the stack at 5000 K, held it at 3200 K for 4.5 ps, cooled it to 1400 K in 9 ps and then to 100 K, and relaxed it. r²SCAN at 500 eV (PAW, Γ point, dipole correction) then relaxed it for up to 12 steps, towards 0.12 eV/Å. Atoms tagged 0 stayed where the potentials put them, and those tagged 2 moved as one body. The undoped stacks' and crystalline oxides' values were calculated beforehand in the DFT code, with the same PAW files. A threshold shift is the vacuum step of a blank, which is the same stack with a layer of HfO₂, less this stack's. In trials with P alone, no chain of bonds joined the silica to the hafnia in 3 of 16 cells. The shift of such a cell is that of two separate faces with the oxide between them, and not of a bonded gate stack.", "check_against_measurements": "This method missed its check: for six elements, differences between mean shifts were 0.32 V off, where 0.25 was allowed and predicting no change gives 0.44. That supports a large change's direction, and not its size. The other quantities are unchecked. No measured shift was compared for Li. No measured shift was compared for P.", "limits": "There is no silicon channel, gate metal or fixed charge, and the layer was put at the interface by hand. The potentials have no explicit long-range electrostatics. PET-MAD's energies favour large dipoles more than r²SCAN's do, so it probably exaggerates differences between layers. The slab's free faces can set its gap. The melt's height is fixed by an assumed volume for each oxide, which the added thickness mostly repeats.", "note": "This is one small glass. Its step scatters from glass to glass by 0.6 to 1.2 V, depending on the layer, so only the mean of many is a prediction. A state's shares are as the DFT code divides it among the atoms, and another division would give other shares.", "zero_of_the_shifts": "The blank only adds HfO₂ to HfO₂, which should shift nothing, yet its vacuum step lies 0.26 ± 0.05 V from that of the stack with no layer, for an unknown cause. So the zero of these shifts is unsure by about that much, and those from the blank were mostly more negative than the measured ones.", "threshold_shift_of_all_cells_V": {"mean": -0.717, "standard_error": 0.1, "cells": 127, "mean_from_the_stack_with_no_layer": -0.445}, "r2SCAN": {"vacuum_step_hafnia_less_silica_eV": 0.589, "slab_gap_eV": 3.705, "highest_filled_state_shares": {"Si": 0.0, "O": 0.96, "Hf": 0.04, "Li": 0.0, "P": 0.0}, "lowest_empty_state_shares": {"Si": 0.24, "O": 0.71, "Hf": 0.02, "Li": 0.03, "P": 0.0}, "threshold_shift_V": -2.367, "largest_force_left_eV_per_angstrom": 0.07, "dopants": {"Li": {"effective_coordination_number": 3.23, "oxygen_bond_angstrom": 2.069, "share_of_its_oxygens_on_Si": 0.46, "share_of_its_oxygens_on_Hf": 0.46}, "P": {"effective_coordination_number": 3.96, "oxygen_bond_angstrom": 1.536, "share_of_its_oxygens_on_Si": 0.06, "share_of_its_oxygens_on_Hf": 0.81}}, "Si_O_Si_bridges": 44, "oxygens_on_one_Si": 9, "O_O_bonds": 0}, "structure_from_the_learned_potentials": {"cell_angstrom": [10.5, 10.5, 29.0], "elements": "Si O O Si O O O O O O O O O O Si O O O O Si O Si O Si O O O Si O O Si O Si Si O O O O O Si O O Si Si Si Si Si O O O O O O Si Si O O O Si Si Si Si O O O O O O Si Si O O O O O Hf O O Hf Hf O O O Hf Hf O Hf O Hf O O Hf O O O O O O O O O O Hf Hf O Hf O Hf Hf Hf O O Hf O O O O O O O O Hf O O O O O O Hf O O Hf O Hf Hf O Hf O Hf Hf Hf O O O O Li O O O O O O P O Li Li Li P P O O O O P", "tags": "01100000110010110111111101010010011001101110101111100110110000110000011012222112121222122211122222122121112111112111221112112121122211112221212211111111111111111111", "positions_angstrom": [[5.218, 5.362, 8.036], [7.168, 5.171, 13.57], [8.532, 3.645, 9.428], [4.324, 3.213, 6.147], [1.137, 1.319, 5.962], [6.629, 0.207, 6.165], [0.399, 10.289, 8.117], [4.559, 6.758, 7.477], [0.488, 4.445, 9.615], [2.584, 1.215, 12.789], [2.836, 3.386, 5.505], [2.194, 7.564, 6.693], [1.872, 8.381, 12.56], [7.838, 1.337, 8.282], [1.722, 3.444, 9.39], [9.016, 6.197, 10.073], [4.456, 1.588, 6.276], [8.919, 8.84, 9.674], [6.177, 5.332, 17.403], [9.472, 1.06, 12.28], [5.229, 5.442, 9.63], [4.367, 9.807, 9.478], [3.344, 0.151, 10.398], [5.839, 1.796, 11.625], [0.028, 6.51, 5.544], [0.918, 8.726, 10.149], [10.154, 7.907, 7.698], [8.664, 7.641, 10.77], [5.563, 3.87, 5.271], [4.366, 4.037, 7.569], [3.128, 1.363, 14.322], [4.326, 9.26, 6.324], [7.028, 4.199, 5.972], [9.492, 4.924, 9.181], [9.734, 7.98, 12.008], [3.38, 8.829, 8.689], [7.637, 2.713, 6.181], [5.396, 8.952, 10.332], [5.867, 0.195, 11.962], [1.472, 2.885, 6.241], [2.939, 6.477, 11.071], [0.235, 10.493, 12.056], [5.971, 8.799, 11.887], [0.607, 7.782, 6.374], [3.04, 7.256, 12.525], [0.201, 0.11, 6.495], [0.572, 8.933, 11.74], [4.767, 4.896, 12.042], [9.562, 2.549, 12.95], [8.468, 0.255, 13.225], [4.328, 2.31, 11.254], [1.792, 2.91, 7.833], [9.182, 0.542, 6.184], [3.973, 5.279, 10.707], [8.048, 2.126, 9.666], [9.522, 5.233, 7.594], [6.505, 2.261, 10.209], [3.092, 4.207, 9.839], [10.381, 8.952, 8.93], [7.81, 1.194, 6.68], [5.103, 0.162, 6.717], [3.623, 8.076, 7.263], [1.744, 2.191, 10.429], [8.927, 1.315, 10.731], [5.194, 0.178, 8.325], [0.514, 9.245, 5.66], [6.644, 5.122, 7.268], [0.252, 3.848, 5.768], [9.777, 5.136, 6.007], [2.926, 1.444, 11.259], [2.838, 2.876, 14.839], [8.309, 4.967, 5.285], [7.253, 4.458, 20.115], [5.481, 8.355, 21.905], [5.482, 5.636, 21.72], [1.984, 6.891, 23.302], [1.983, 5.637, 21.72], [5.603, 7.089, 15.598], [9.033, 5.03, 19.232], [5.479, 1.635, 23.294], [5.545, 2.919, 18.509], [3.729, 0.342, 23.658], [5.795, 6.975, 19.476], [7.23, 9.473, 22.191], [0.231, 4.228, 22.208], [1.978, 3.11, 21.912], [5.592, 9.234, 16.737], [7.227, 2.782, 23.728], [8.978, 1.635, 23.296], [8.98, 3.114, 21.915], [0.19, 9.846, 19.983], [2.646, 4.643, 15.735], [2.331, 3.689, 17.458], [7.23, 8.037, 23.724], [1.974, 0.387, 21.707], [8.985, 5.641, 21.726], [8.977, 0.388, 21.707], [1.983, 8.357, 21.904], [3.814, 9.904, 20.038], [0.228, 2.782, 23.729], [5.479, 0.384, 21.706], [6.598, 2.41, 12.892], [3.73, 4.225, 22.2], [2.023, 0.218, 19.588], [0.918, 5.557, 15.542], [5.264, 1.08, 19.714], [3.732, 8.039, 23.723], [6.643, 0.445, 14.053], [7.352, 2.011, 17.58], [5.413, 5.992, 13.571], [7.162, 9.102, 20.05], [5.502, 0.391, 17.838], [5.482, 6.889, 23.303], [4.893, 4.787, 15.239], [7.343, 2.22, 15.453], [3.664, 4.445, 20.048], [7.227, 0.341, 23.663], [3.734, 5.594, 23.675], [0.651, 1.857, 19.487], [8.611, 3.356, 18.196], [4.649, 7.791, 12.476], [3.732, 9.474, 22.187], [8.324, 6.959, 19.342], [8.781, 0.602, 17.794], [7.232, 5.594, 23.681], [7.283, 1.406, 19.728], [8.982, 8.36, 21.913], [6.974, 9.994, 15.717], [9.333, 0.886, 19.628], [5.481, 3.109, 21.909], [0.239, 5.594, 23.684], [1.977, 1.635, 23.295], [9.211, 4.521, 15.339], [5.5, 4.92, 19.397], [8.1, 3.458, 14.059], [6.963, 8.255, 17.752], [0.232, 9.475, 22.189], [0.226, 0.34, 23.664], [8.984, 6.892, 23.309], [1.97, 3.49, 19.387], [7.23, 4.228, 22.206], [3.294, 1.888, 19.557], [3.728, 2.783, 23.724], [0.236, 8.038, 23.722], [2.138, 0.301, 15.107], [4.805, 2.903, 9.376], [1.05, 9.007, 16.5], [3.191, 6.272, 13.8], [3.593, 9.111, 16.267], [4.656, 0.896, 14.499], [0.278, 4.449, 20.012], [9.836, 5.75, 17.456], [5.169, 5.839, 16.401], [9.366, 7.069, 15.368], [3.742, 2.101, 17.537], [9.793, 8.522, 16.655], [8.382, 8.02, 13.893], [9.913, 5.766, 15.922], [7.064, 7.813, 19.229], [7.184, 7.698, 11.385], [6.558, 8.92, 13.424], [2.396, 0.359, 17.561], [3.77, 5.953, 17.019], [2.25, 9.869, 16.37]]}, "structure_after_r2SCAN": {"cell_angstrom": [10.5, 10.5, 29.0], "elements": "Si O O Si O O O O O O O O O O Si O O O O Si O Si O Si O O O Si O O Si O Si Si O O O O O Si O O Si Si Si Si Si O O O O O O Si Si O O O Si Si Si Si O O O O O O Si Si O O O O O Hf O O Hf Hf O O O Hf Hf O Hf O Hf O O Hf O O O O O O O O O O Hf Hf O Hf O Hf Hf Hf O O Hf O O O O O O O O Hf O O O O O O Hf O O Hf O Hf Hf O Hf O Hf Hf Hf O O O O Li O O O O O O P O Li Li Li P P O O O O P", "tags": "01100000110010110111111101010010011001101110101111100110110000110000011012222112121222122211122222122121112111112111221112112121122211112221212211111111111111111111", "positions_angstrom": [[5.218, 5.362, 8.036], [7.154, 5.06, 13.541], [8.521, 3.644, 9.415], [4.324, 3.213, 6.147], [1.137, 1.319, 5.962], [6.629, 0.207, 6.165], [0.399, 10.289, 8.117], [4.559, 6.758, 7.477], [0.489, 4.409, 9.614], [2.623, 1.083, 12.769], [2.836, 3.386, 5.505], [2.194, 7.564, 6.693], [1.915, 8.379, 12.523], [7.838, 1.337, 8.282], [1.734, 3.418, 9.4], [9.042, 6.187, 10.066], [4.456, 1.588, 6.276], [8.93, 8.84, 9.677], [6.231, 5.01, 17.299], [9.495, 1.01, 12.24], [5.234, 5.416, 9.625], [4.396, 9.786, 9.471], [3.37, 0.115, 10.389], [5.865, 1.73, 11.646], [0.028, 6.51, 5.544], [0.941, 8.697, 10.115], [10.154, 7.907, 7.698], [8.695, 7.632, 10.775], [5.563, 3.87, 5.271], [4.366, 4.037, 7.569], [3.186, 1.23, 14.297], [4.326, 9.26, 6.324], [7.028, 4.199, 5.972], [9.5, 4.91, 9.183], [9.787, 7.949, 11.982], [3.38, 8.829, 8.689], [7.637, 2.713, 6.181], [5.448, 8.934, 10.29], [5.9, 0.123, 11.956], [1.472, 2.885, 6.241], [2.947, 6.466, 11.035], [0.273, 10.471, 12.005], [5.994, 8.775, 11.871], [0.607, 7.782, 6.374], [3.077, 7.25, 12.492], [0.201, 0.11, 6.495], [0.61, 8.909, 11.713], [4.775, 4.846, 12.015], [9.588, 2.476, 12.945], [8.475, 0.148, 13.11], [4.356, 2.257, 11.277], [1.792, 2.91, 7.833], [9.182, 0.542, 6.184], [3.974, 5.262, 10.707], [8.059, 2.119, 9.67], [9.522, 5.233, 7.594], [6.53, 2.228, 10.237], [3.103, 4.185, 9.833], [10.381, 8.952, 8.93], [7.81, 1.194, 6.68], [5.103, 0.162, 6.717], [3.623, 8.076, 7.263], [1.778, 2.161, 10.428], [8.984, 1.306, 10.684], [5.194, 0.178, 8.325], [0.514, 9.245, 5.66], [6.644, 5.122, 7.268], [0.252, 3.848, 5.768], [9.777, 5.136, 6.007], [2.953, 1.395, 11.258], [2.843, 2.731, 14.782], [8.309, 4.967, 5.285], [7.489, 4.121, 20.048], [5.727, 7.96, 21.837], [5.728, 5.241, 21.653], [2.23, 6.496, 23.235], [2.229, 5.242, 21.653], [5.707, 6.875, 15.602], [9.266, 4.724, 19.201], [5.725, 1.24, 23.226], [5.803, 2.571, 18.461], [3.975, -0.053, 23.591], [6.01, 6.647, 19.389], [7.476, 9.078, 22.123], [0.477, 3.833, 22.141], [2.224, 2.715, 21.844], [5.813, 8.944, 16.649], [7.473, 2.387, 23.66], [9.224, 1.24, 23.229], [9.226, 2.718, 21.848], [0.444, 9.448, 19.893], [2.701, 4.427, 15.783], [2.509, 3.413, 17.453], [7.476, 7.642, 23.657], [2.22, -0.008, 21.64], [9.231, 5.246, 21.659], [9.223, -0.007, 21.64], [2.229, 7.962, 21.837], [4.058, 9.523, 19.972], [0.474, 2.387, 23.662], [5.725, -0.011, 21.639], [6.646, 2.327, 12.898], [3.976, 3.83, 22.133], [2.283, -0.161, 19.532], [1.008, 5.378, 15.482], [5.517, 0.724, 19.677], [3.978, 7.644, 23.656], [6.708, 0.368, 14.069], [7.613, 1.706, 17.552], [5.439, 5.958, 13.545], [7.371, 8.783, 19.976], [5.684, 0.041, 17.804], [5.727, 6.494, 23.236], [4.88, 4.643, 15.149], [7.475, 2.029, 15.403], [3.912, 4.068, 19.988], [7.473, -0.054, 23.596], [3.98, 5.199, 23.608], [0.888, 1.476, 19.456], [8.822, 3.111, 18.073], [4.673, 7.771, 12.396], [3.978, 9.078, 22.119], [8.519, 6.644, 19.304], [9.07, 0.291, 17.711], [7.478, 5.199, 23.613], [7.551, 1.059, 19.637], [9.228, 7.965, 21.845], [7.172, 9.809, 15.659], [9.596, 0.484, 19.574], [5.727, 2.714, 21.842], [0.485, 5.2, 23.616], [2.223, 1.24, 23.228], [9.242, 4.481, 15.288], [5.728, 4.575, 19.344], [8.141, 3.38, 14.063], [7.181, 7.958, 17.678], [0.478, 9.08, 22.121], [0.472, -0.055, 23.596], [9.23, 6.497, 23.241], [2.198, 3.119, 19.383], [7.476, 3.832, 22.138], [3.543, 1.519, 19.514], [3.974, 2.388, 23.657], [0.482, 7.643, 23.655], [2.267, 0.109, 15.069], [4.853, 2.974, 9.483], [1.297, 8.741, 16.434], [3.253, 6.271, 13.75], [3.825, 8.92, 16.094], [4.736, 0.837, 14.462], [0.497, 4.069, 19.953], [10.019, 5.524, 17.446], [5.22, 5.61, 16.361], [9.518, 7.001, 15.454], [4.021, 1.749, 17.532], [9.988, 8.499, 16.72], [8.393, 8.085, 14.141], [10.03, 5.652, 15.922], [7.269, 7.494, 19.153], [7.214, 7.684, 11.365], [6.547, 8.828, 13.436], [2.648, 0.081, 17.502], [3.846, 5.777, 17.005], [2.472, 9.633, 16.287]]}, "run_times": ["melt and quench of 2 cells with the learned potential PET-MAD, 64 runs (164 atoms): 2,331 to 5,961 s each on 4 vCPUs (AMD EPYC, Intel Xeon).", "r²SCAN relaxation, 128 runs (164 atoms): 110 to 1,378 s each on 16 vCPUs (AMD EPYC, Intel Xeon).", "HSE06 single point, 4 runs (164 atoms): 411 to 694 s each on 16 vCPUs (AMD EPYC, Intel Xeon)."]}